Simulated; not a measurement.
{"formula": "La2Mg4NiCu", "space_group": "Amm2", "property": "relaxed structure and formation energy", "method": {"name": "r²SCAN", "program": "dft", "known_error": "On alloys and other crystals with few anions or none in our tests, it missed measured formation enthalpies by 0.05 eV per atom and volumes by 1.5% on average. Its competing phases and elements may have used one too. Put on one zero, their energies agreed within 0.13 meV per atom in nine of ten, but about one magnetic run in fifty ended in another state."}, "notes": ["A learned potential took the relaxation's first steps, and DFT finished it. No distortion of lower symmetry was looked for, except any that an order of spins or orbitals brings, so the crystal may be unstable against one.", "The hull is built from a list of measured and predicted phases of these elements, in the same method. Most of those were relaxed by a learned potential and then loosely by DFT, which in a few left the potential's cell as it was.", "In our tests the cohesive energies of 22 transition metals missed by 0.4 eV per atom on average, and a compound carries its elements' errors in proportion.", "The states at the Fermi level are averaged over about 0.1 eV.", "A label such as La1 counts that element's sites, in the structure's order.", "Our list of phases has no other structure of this formula, so none was compared."], "structure": {"cell": {"a": 8.126, "b": 4.45, "c": 10.114}, "sites": [["La", "2a", 0, 0, 0], ["La", "2b", 0.5, 0, 0.1042], ["Mg", "4c", 0.1909, 0, 0.7071], ["Mg", "4c", 0.3005, 0, 0.3933], ["Ni", "2a", 0, 0, 0.265], ["Cu", "2b", 0.5, 0, 0.8185]], "relaxed_in": "r²SCAN", "before_relaxation": {"source": "a calculated one from the Open Quantum Materials Database", "space_group": "Amm2", "cell": {"a": 8.244, "b": 4.312, "c": 10.231}, "sites": [["La", "2a", 0, 0, 0], ["La", "2b", 0.5, 0, 0.1163], ["Mg", "4c", 0.191, 0, 0.7109], ["Mg", "4c", 0.3005, 0, 0.4046], ["Ni", "2a", 0, 0, 0.2826], ["Cu", "2b", 0.5, 0, 0.8269]]}}, "values": {"formation_energy_eV_per_atom": -0.192, "energy_above_hull_meV_per_atom": 0, "cohesive_energy_eV_per_atom": 3.1, "band_gap_eV": 0.0, "states_at_fermi_level_per_eV_per_atom": 0.46, "unenhanced_sommerfeld_coefficient_mJ_per_K2_per_mol_of_atoms": 1.08, "density_g_per_cm3": 4.52, "volume_Å3_per_atom": 22.86, "magnetic_order": "none", "dimensions_of_bonding": 3, "is_polar": true, "nearest_neighbours_Å": {"La–Ni": 2.68, "Mg–Cu": 2.75, "Mg–Ni": 2.77, "La–Cu": 2.89}, "neighbours": {"La1": "3 Ni (1 at 2.68 and 2 at 3.26 Å) and 10 Mg (2 at 3.34, 4 at 3.43 and 4 at 3.48 Å)", "La2": "3 Cu (1 at 2.89 and 2 at 3.11 Å) and 10 Mg (2 at 3.34, 4 at 3.48 and 4 at 3.51 Å)", "Mg1": "1 Cu at 2.75 Å, 2 Ni at 2.78 Å, 4 Mg (2 at 3.05, 1 at 3.10 and 1 at 3.30 Å) and 5 La (1 at 3.34, 2 at 3.43 and 2 at 3.51 Å)", "Mg2": "1 Ni at 2.77 Å, 2 Cu at 2.85 Å, 4 Mg (2 at 3.05, 1 at 3.24 and 1 at 3.30 Å) and 5 La (1 at 3.34 and 4 at 3.48 Å)", "Ni": "3 La (1 at 2.68 and 2 at 3.26 Å) and 6 Mg (2 at 2.77 and 4 at 2.78 Å)", "Cu": "6 Mg (2 at 2.75 and 4 at 2.85 Å) and 3 La (1 at 2.89 and 2 at 3.11 Å)"}, "lowest_mixture_of_other_formulas": [{"formula": "LaMg2Cu", "space_group": "Cmcm", "share_of_atoms": 0.5, "formation_energy_eV_per_atom": -0.171, "structure_is_from": "OQMD"}, {"formula": "LaMg2Ni", "space_group": "Cmcm", "share_of_atoms": 0.5, "formation_energy_eV_per_atom": -0.208, "structure_is_from": "the Materials Project"}], "energy_above_that_mixture_meV_per_atom": -2}, "notes_on_the_results": {"notes": ["The formation energy is relative to double hcp La, hcp Mg, ferromagnetic fcc Ni and fcc Cu.", "No lower state came from starting with parallel or opposed spins."]}, "run_times": {"relaxation_and_ground_state": ["The learned potential PET-OMat, first guess at the structure, which DFT may not use (8 atoms): 7 s on 4 vCPUs (Intel Xeon).", "r²SCAN single point, 8 runs (8 atoms): from 16 s (240 k-points, light settings) to 44 s (480 k-points) on 4 vCPUs (AMD EPYC), summing to 4.3 min.", "r²SCAN single point, 4 runs (16 atoms, spin-polarised, light settings): from 30 s (120 k-points) to 42 s (128 k-points) on 16 vCPUs (AMD EPYC), summing to 2.3 min.", "r²SCAN relaxation (8 atoms, 240 k-points, 7 steps): 18 s on 16 vCPUs (AMD EPYC).", "r²SCAN single point with band energies (8 atoms, 240 k-points, bands at 222 k-points): 20 s on 16 vCPUs (AMD EPYC).", "Together these used 65 vCPU-minutes."]}}